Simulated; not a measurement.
{"formula": "Rh2Cm2O7", "space_group": "Fd-3m", "property": "optical response and colour of a metal", "method": {"name": "r²SCAN", "program": "dft", "known_error": "In our tests on 21 metals, its reflectance near 633 nm missed the measured one by 4 percentage points in the median, but by 19 to 28 in copper, TiN and AuAl₂, and in an earlier test by 38 in VN."}, "notes": ["The spectrum is that of independent particles, without local fields or spin–orbit coupling. The free electrons' damping isn't calculated, but taken as 0.1 eV. The transitions between bands are smeared by 0.1 eV, and their lifetimes, which would smooth peaks and dips, are left out.", "A reflectance is a flat surface's at normal incidence, and the colour is that of its mirror reflection in daylight. They and ε are means over polarisations. The film is free-standing and has that mean ε, and the sunlight is AM1.5G. The sphere is far smaller than the wavelength, and a value for a range is a mean over photon energy.", "These are the figures of the magnetic order that is given, and can change much with that order. The plasma energy and colour can be far off if the moments are false. Correlation, which makes the electrons of a narrow f band heavier, is left out, so the real plasma energies are probably lower. r²SCAN misplaces the f levels of Cm, so the transitions from or to them are unreliable.", "The lowest plasmon is taken as the first energy at which ε₁ rises through zero with an ε₂ under 2, or under 5 if that zero is sharp.", "The remaining notes are on the crystal's structure and ground state.", "Nearly all the compounds of Cm from which the hull is built are copies of like elements' compounds, so a missing competing phase is likelier than usual.", "Without a U, r²SCAN can turn an insulating oxide or halide with moments into a metal.", "The magnetic orders were compared without spin–orbit coupling, which is strong on Rh, and can change which is lowest.", "r²SCAN can give a metal moments that are too large, or that the real one lacks, and can choose the wrong order."], "caution": "The crystal's structure or ground state is in some doubt; see the notes after the results.", "structure": {"origin_choice": 2, "cell": {"a": 10.291}, "sites": [["Rh", "16c", 0, 0, 0], ["Cm", "16d", 0.5, 0.5, 0.5], ["O", "8b", 0.375, 0.375, 0.375], ["O", "48f", 0.3326, 0.125, 0.125]], "relaxed_in": "r²SCAN", "starting_structure": "a guess, made by putting other elements into another crystal's structure, with its cell estimated from like compounds, by learned potentials and a fit to DFT's volumes"}, "values": {"unscreened_plasma_energy_of_free_electrons_eV": 1.53, "lowest_plasmon_eV": null, "interband_onset_eV": null, "reflectance_percent": {"450 nm": 32, "550 nm": 22, "633 nm": 16, "650 nm": 15}, "permittivity_at_633_nm": {"ε1": 5.3, "ε2": 0.87}, "interband_ε2": {"0.5 eV": 22, "0.75 eV": 11, "1 eV": 5.0, "1.25 eV": 2.9, "1.5 eV": 2.1, "2 eV": 0.71, "3 eV": 7.7, "5 eV": 5.3}, "colour_CIELAB": {"L*": 53, "a*": -2, "b*": -15, "C*": 15}, "sunlight_absorbed_by_an_opaque_piece_percent": 73, "daylight_through_a_10_nm_film_percent": 80, "absorption_of_a_small_sphere_in_water_um2_per_um3": {"400 to 700 nm": 4.9, "700 to 1350 nm": 12}, "mean_interband_ε2_from_800_to_2500_nm": 7.7}, "ground_state": {"method": "r²SCAN", "program": "dft", "energy_above_hull_meV_per_atom": 0, "magnetic_order": "ferrimagnetic", "kind_of_order_is_decided_in_this_method": false}, "notes_on_the_results": {"notes": ["The mean ε₁ first rises through zero at 1.20 eV, but with an ε₂ of 3.7 that is too damped to count as a plasmon. With such a loss a zero counts only if its width is under a fifth of its energy, and this one's width is 0.86 eV. The mean ε has no plasmon up to 24 eV.", "Up to 8 eV, the mean ε₂ of the transitions between bands has local peaks of 8.8 at 3.4 eV and 6.4 at 5.3 eV. It is already over 1 at 0.3 eV, the lowest energy that is looked at, so no onset is given. But it falls under 1 higher up. Counting only energies below 5 eV, it stays there longest from 1.90 eV, and that stretch ends at 2.28 eV.", "Between 0.5 and 5 eV, a small sphere of it in water absorbs with its most prominent peak at 1.16 eV, where its cross-section for each volume is 18 μm² per μm³ and ε is −0.27 + 4.2i. By 5 eV that cross-section has risen further, to 30. The sphere's plasmon needs ε₁ near −3.5 and a small ε₂.", "The remaining notes are on the crystal's structure and ground state.", "The magnetic order is undecided, since the lowest states are too close to rank with confidence."]}, "run_times": {"this_property": ["r²SCAN single point with independent-particle optics (22 atoms, 432 k-points, 155 empty bands, k·p interpolation between the k-points, spin-polarised): 28 min on 16 vCPUs (Intel Xeon)."]}}